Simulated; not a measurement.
{"material": "amorphous Si₄₄B₃₇P₁₉ oxide", "family": "silicate glasses and oxynitrides", "design": {"base": "Si", "second": "P", "second_percent": 19, "third": "B", "third_percent": 37, "fourth": null, "fourth_percent": 0, "nitrogen": 0}, "nominal_atomic_percent": {"B": 12.71, "O": 65.64, "P": 6.53, "Si": 15.12}, "method": "One cell of this glass, which learned potentials quenched from the melt and DFT then relaxed. One cell's values scatter about the glass's. Springs kept the hot anions from pairing. So fast a quench leaves more disorder than a real glass has, and the composition may really crystallise or unmix. VASP then calculated the cells in r²SCAN+rVV10 at one k-point, without spin. A learned potential proposes how the ions follow a strain or a field, and directions in which it slides are pinned. That can leave one cell's modulus a fifth too high. The moduli are Voigt's averages, an upper bound. Neighbours are counted within 1.32 times the cation's usual distance to its three nearest anions, and their means are over the cations. The mean bond length averages each kind of bond's median. The formation energy is from the elements' crystals and molecules, with no correction. The electrons' responses are plain r²SCAN's. The spectrum is of independent electrons on a finer mesh, with the empty bands raised by HSE06's shift. Tauc's line is fitted where α is 30,000 to 200,000 per cm, and no gap is given where it ends well below the cells' lowest transitions. The index is at 633 nm, from ε∞ in a finite field, with that spectrum's dispersion.", "check_against_measurements": {"summary": "Against measurements on dense films and bulk glasses of oxides and oxynitrides, this method's mean error, and its root-mean-square error in a change, were: density 1% low and 5% (45 cases); Young's modulus 18% low and 21% (29 cases); index 1% high and 3% (34 cases); dielectric constant κ 3% low and 37% (76 cases); Tauc gap 13% low and 23% (31 cases, and 1 with no value). Over amorphous materials of all sorts, they were 1% high and 2% for 50 bond lengths, and 1% high and 13% for 53 coordination numbers. No formation energy or thermal conductivity was compared.", "properties": {"density": {"bar": "met", "least_change_taken_as_resolved": "12%"}, "Young's modulus": {"bar": "missed, with an error in a change of 21% (23% among films), against a bar of 11% and 64% for predicting no change", "least_change_taken_as_resolved": "26%"}, "refractive index": {"bar": "missed, with an error in a change of 4.1% among films, against a bar of 3.5% and 19% for predicting no change", "least_change_taken_as_resolved": "7%"}, "dielectric constant κ": {"bar": "missed, with an error in a change of 37% (45% among films), against a bar of 15% and 90% for predicting no change", "least_change_taken_as_resolved": "57%"}, "Tauc gap": {"bar": "missed, with an error in a change of 23%, against a bar of 9% and 39% for predicting no change", "least_change_taken_as_resolved": "26%"}, "mean bond length": {"bar": "missed, with an error in a change of 2.7% among films, against a bar of 2% and 22% for predicting no change", "least_change_taken_as_resolved": "4%"}, "mean coordination number": {"bar": "missed, with an error in a change of 13% (15% among films), against a bar of 10% and 69% for predicting no change", "least_change_taken_as_resolved": "17%"}}}, "atoms_in_the_cell": {"B": 13, "O": 67, "P": 7, "Si": 15}, "density_g_per_cm3": 2.178, "youngs_modulus_gpa": 47.333, "mean_coordination": 3.743, "mean_bond_length_angstrom": 1.526, "formation_energy_ev_per_atom": -2.668, "static_dielectric_constant": 4.172, "refractive_index": 1.476, "tauc_gap_ev": 7.609, "bulk_modulus_gpa": 26.941, "shear_modulus_gpa": 19.605, "electronic_dielectric_constant": 2.157, "hse06_gap_between_levels_at_gamma_ev": 7.212, "failures": [], "structure_from_the_learned_potential": {"cubic_cell_side_angstrom": 11.174, "positions_angstrom": {"B": [[4.546, 4.838, 6.532], [1.65, 7.634, 10.495], [10.912, 7.276, 5.448], [1.015, 7.239, 1.8], [6.982, 0.662, 1.376], [3.444, 3.281, 3.211], [3.398, 7.764, 2.019], [10.712, 3.02, 3.015], [6.709, 9.131, 4.888], [2.166, 4.142, 7.364], [9.141, 2.995, 10.037], [2.378, 10.213, 4.23], [9.635, 5.222, 10.805]], "O": [[9.045, 4.018, 10.949], [8.908, 9.381, 7.472], [2.772, 4.0, 2.278], [10.175, 1.059, 0.51], [9.142, 6.252, 0.417], [0.851, 7.467, 0.418], [6.359, 8.767, 3.525], [10.859, 6.112, 4.669], [0.846, 7.429, 6.259], [1.679, 6.706, 9.505], [5.316, 3.771, 6.157], [1.512, 4.677, 0.012], [9.683, 1.931, 2.855], [7.762, 2.966, 6.91], [1.076, 0.692, 9.924], [10.579, 5.447, 9.86], [10.316, 2.513, 9.575], [2.435, 8.745, 10.346], [8.991, 8.638, 1.239], [1.036, 10.176, 0.879], [3.382, 4.775, 7.189], [1.632, 3.372, 6.393], [3.546, 10.797, 4.428], [2.846, 2.56, 4.209], [1.559, 10.665, 3.204], [5.278, 10.824, 9.234], [7.111, 3.098, 4.301], [5.069, 6.121, 6.253], [10.383, 10.697, 2.545], [6.294, 1.528, 2.14], [9.77, 10.947, 9.462], [3.281, 9.101, 1.705], [0.339, 3.126, 1.851], [9.115, 6.685, 2.926], [0.228, 6.05, 2.212], [11.071, 1.015, 7.667], [5.756, 2.062, 8.307], [1.382, 0.886, 5.569], [3.384, 1.543, 9.103], [6.926, 7.768, 5.74], [5.588, 1.107, 4.678], [3.281, 11.134, 11.157], [4.615, 7.197, 2.13], [7.943, 2.559, 9.554], [5.491, 9.13, 11.132], [0.199, 2.854, 4.26], [8.195, 0.199, 1.832], [5.681, 9.788, 5.599], [7.399, 5.297, 5.822], [9.876, 8.101, 5.42], [6.497, 0.299, 0.136], [2.329, 6.993, 2.24], [9.875, 4.326, 3.175], [7.82, 0.516, 7.848], [1.906, 9.106, 4.896], [0.392, 8.46, 2.616], [6.088, 6.218, 3.95], [7.956, 9.803, 4.944], [10.289, 10.701, 5.616], [7.1, 6.952, 1.617], [1.462, 4.318, 8.519], [7.455, 9.782, 9.678], [4.8, 3.268, 3.171], [2.413, 2.336, 0.339], [3.11, 8.3, 7.048], [4.268, 0.406, 6.877], [1.087, 9.859, 7.093]], "P": [[10.338, 5.755, 3.244], [6.13, 10.215, 10.402], [1.856, 8.653, 6.419], [6.378, 6.412, 5.452], [9.638, 0.787, 1.836], [0.528, 9.934, 2.298], [8.619, 7.254, 1.46]], "Si": [[8.506, 10.439, 8.618], [6.913, 3.707, 5.775], [1.488, 2.447, 5.079], [10.822, 0.995, 9.28], [1.705, 3.547, 1.146], [5.947, 2.21, 3.568], [7.352, 2.023, 8.163], [4.655, 0.889, 8.364], [2.513, 1.187, 10.421], [1.021, 5.249, 9.764], [4.796, 11.084, 5.422], [9.206, 9.52, 5.873], [0.361, 0.053, 6.493], [6.038, 7.41, 2.775], [2.605, 9.759, 0.404]]}}, "structure_relaxed_by_dft": {"cubic_cell_side_angstrom": 11.216, "positions_angstrom": {"B": [[4.506, 4.778, 6.487], [1.695, 7.704, 10.609], [10.905, 7.363, 5.512], [1.046, 7.329, 1.876], [7.132, 0.619, 1.228], [3.435, 3.113, 3.228], [3.455, 7.882, 2.131], [10.777, 3.121, 2.873], [6.694, 9.102, 4.974], [2.049, 4.218, 7.322], [9.176, 3.073, 10.002], [2.327, 10.318, 4.293], [9.695, 5.249, 10.892]], "O": [[9.006, 4.089, 10.917], [9.033, 9.404, 7.629], [2.771, 3.878, 2.314], [10.741, 1.081, 0.409], [9.25, 6.254, 0.521], [0.897, 7.508, 0.489], [6.547, 8.736, 3.571], [10.86, 6.186, 4.741], [0.803, 7.539, 6.308], [1.659, 6.834, 9.563], [5.294, 3.712, 6.146], [1.732, 4.786, 11.193], [9.742, 2.029, 2.561], [7.763, 2.845, 6.799], [1.174, 0.6, 9.832], [10.696, 5.459, 10.011], [10.374, 2.537, 9.691], [2.555, 8.766, 10.52], [9.001, 8.663, 1.245], [1.143, 10.22, 0.935], [3.318, 4.698, 7.084], [1.36, 3.542, 6.361], [3.472, 10.954, 4.481], [2.87, 2.658, 4.392], [1.462, 10.773, 3.297], [5.269, 10.813, 9.243], [7.029, 3.085, 4.233], [5.032, 6.065, 6.215], [10.414, 10.812, 2.407], [6.629, 1.232, 2.301], [9.739, 10.987, 9.713], [3.37, 9.236, 1.842], [0.292, 3.383, 1.695], [9.178, 6.753, 2.97], [0.276, 6.139, 2.316], [10.929, 0.945, 7.853], [5.811, 1.999, 8.303], [1.266, 1.006, 5.714], [3.456, 1.56, 9.154], [6.905, 7.715, 5.814], [5.688, 0.979, 4.764], [3.341, 0.006, 0.022], [4.663, 7.289, 2.198], [8.013, 2.632, 9.446], [5.439, 9.126, 11.141], [0.253, 2.768, 4.053], [8.484, 0.387, 1.135], [5.522, 9.662, 5.535], [7.368, 5.237, 5.835], [9.86, 8.179, 5.474], [6.373, 0.254, 0.137], [2.361, 7.139, 2.352], [9.948, 4.395, 3.218], [7.882, 0.458, 7.931], [1.899, 9.196, 4.955], [0.358, 8.563, 2.652], [6.118, 6.204, 3.962], [7.869, 9.858, 5.206], [10.259, 10.78, 5.696], [7.158, 6.941, 1.64], [1.456, 4.441, 8.529], [7.44, 9.797, 9.758], [4.741, 2.814, 2.986], [2.322, 2.339, 0.271], [3.053, 8.391, 7.124], [4.277, 0.346, 6.917], [1.049, 9.959, 7.132]], "P": [[10.398, 5.828, 3.304], [6.087, 10.213, 10.424], [1.814, 8.754, 6.478], [6.366, 6.371, 5.474], [9.876, 0.877, 1.574], [0.53, 10.022, 2.314], [8.673, 7.276, 1.5]], "Si": [[8.56, 10.455, 8.761], [6.881, 3.645, 5.732], [1.414, 2.52, 5.102], [10.848, 0.968, 9.533], [1.752, 3.611, 1.085], [6.001, 2.001, 3.563], [7.403, 1.978, 8.119], [4.681, 0.861, 8.385], [2.54, 1.174, 10.432], [1.088, 5.339, 9.817], [4.772, 11.056, 5.457], [9.207, 9.58, 6.007], [0.259, 0.119, 6.618], [6.113, 7.416, 2.808], [2.73, 9.832, 0.489]]}}, "run_times": ["melt and quench on the learned potential PET-MAD-S 1.6 (with VASP's single points, to correct its pressure), 6 runs (96 to 102 atoms): 6,543 to 8,197 s each on 4 vCPUs (AMD EPYC).", "r²SCAN+rVV10 relaxation in VASP, 6 runs (96 to 102 atoms): 284 to 1,042 s each on 16 vCPUs (AMD EPYC).", "r²SCAN response to a field in VASP, 4 runs (96 to 102 atoms): 944 to 1,273 s each on 16 vCPUs (AMD EPYC, Intel Xeon).", "r²SCAN response to a field in VASP (again, by damped steps, as the Born charges had missed their sum rule), 3 runs (96 to 102 atoms): 1,661 to 2,185 s each on 16 vCPUs (AMD EPYC).", "r²SCAN+rVV10 force constants in VASP, 4 runs (96 to 102 atoms): 457 to 783 s each on 16 vCPUs (AMD EPYC, Intel Xeon).", "r²SCAN+rVV10 elastic constants in VASP, 5 runs (96 to 102 atoms): 781 to 1,313 s each on 16 vCPUs (AMD EPYC, Intel Xeon).", "HSE06 levels in VASP, 4 runs (96 to 102 atoms): 117 to 226 s each on 16 vCPUs (AMD EPYC, Intel Xeon).", "r²SCAN optical spectrum in VASP, 4 runs (96 to 102 atoms): 350 to 561 s each on 16 vCPUs (AMD EPYC, Intel Xeon).", "r²SCAN+rVV10 elastic constants in VASP, with no result: 808 s on 16 vCPUs (Intel Xeon)."]}